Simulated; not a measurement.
{"property": "hyperfine couplings of a paramagnetic defect, as ESR and ENDOR would see them", "host": "monoclinic HfO₂", "formula": "HfO2", "defect": "an interstitial Co", "symbol": "Co_i", "charge": 1, "spin_S": "1", "method": "Every coupling is calculated by DFT, and not measured, in the plane-wave PAW program VASP 6.6.1 (a patched build), with the tensors as in Szász, Hornos, Marsman and Gali (Phys. Rev. B 88, 075202). Each is under its method's name: the screened hybrid HSE06; DD-PBE0, an unscreened hybrid with a share of 1/ε∞ = 0.22 of exact exchange (with ε∞ from r²SCAN in our DFT code); the meta-GGA r²SCAN; or the GGA PBEsol. With less exact exchange a trapped carrier tends to spread further. The cell has 144 sites, on r²SCAN's lattice from our DFT code, with the Γ point alone, a cutoff of 400 eV and the PAW files Co_pv, Hf_sv and O. The starting structure and the spin came from an earlier search over sites, shapes and spins, in r²SCAN and HSE06 in our DFT code. HSE06 relaxed it at that spin, aiming at forces under 0.05 eV/Å. Each method was then made self-consistent at that one structure and spin, from HSE06's orbitals. The contact term includes VASP's perturbative term for the core's polarisation at Co and O, which VASP finds with a GGA's potential in every method. It leaves out the frozen core's polarisation at Hf. No quadrupole coupling is given for Hf, as the field gradient there depends too much on the PAW file or on spin–orbit coupling. No zero-field splitting is given, since this method can't give one for spins on heavier atoms or on separate anions. The calculation is scalar-relativistic, with no spin–orbit coupling, and so has no g shift and no orbital term. It has no vibrations either. Nuclear spins, moments and abundances are from EasySpin's table, after Stone (IAEA INDC(NDS)-0658 and 0650).", "lab_check": "For transition-metal guests' own nuclei, the method missed its check against 28 measured couplings: HSE06's median error in a coupling's size was 39%, with 8 within 30%. DD-PBE0's was 39%, r²SCAN's 51% and PBEsol's 48%. Even the 16 d³ and d⁵ ions of V to Fe, which have little orbital moment, were all too small in size in HSE06, by 30 to 57%. The 5 d⁷ and d⁸ ions of Co, Ni and Cu, whose orbital term is left out, were all too large, by 15 to 216%. For nuclei other than transition-metal guests' own, the method passed its check against 73 measured couplings of 45 centres: HSE06's median error in a coupling's size was 7%, with 65 within 30%. DD-PBE0's was 7%, r²SCAN's 10% and PBEsol's 19%. HSE06's median error in 16 measured quadrupole couplings' sizes was 8%, and 58 of 71 centres had the point group of their source's model. Signs weren't checked, and many of the measured values were read from abstracts or from others' tables. Another 8 measured centres have no finished calculation.", "known_error": "In tests in HSE06 on a few centres, the largest coupling of the atom with the most spin changed by up to 7% in a cell twice as large (5 centres, in SiC, AlN, Si₃N₄ and HfO₂), by up to 3% with a higher cutoff and finer grids (9 centres), and by under 1% when relaxed further (10). In the first two of those tests, weaker couplings changed by up to 11% and 6%. All of those were at the Γ point. For five more centres in smaller cells of InGaZnO₄, In₂O₃ and ZnO, three of them at a mean-value point, the higher cutoff and finer grids changed none by over 4%. In narrower gaps the spin reaches further, and the errors are larger: for Se⁺ in Si, in PBEsol, 512 sites on a mesh changed the nearest Si's coupling by about 20%, and a weaker one by over a factor of two. Each PAW file was tested on a few small radicals or free ions, against all-electron X2C in PySCF in the same functional, with the coupling's operator by our own code. Each isotope below has VASP's error in a for the worst test with s-like spin, and for the worst with pure p or d spin, whose a comes from polarisation alone, where there was such a test. Those errors are percentages of the all-electron HSE06 value, and a positive one lies on the side away from zero. With p or d spin, much of r²SCAN's and PBEsol's difference from HSE06 in a is this error in the core's treatment, so b and the atoms' spins compare the functionals more fairly. The field gradients weren't tested in that way. Quadrupole couplings of B, Zn, Ga, Ge and In may be somewhat off. Searching 47 defects again, with three times the random moves, found a state that was over 0.1 eV lower at 5 of their 154 stable charges (3%), all in oxides.", "definitions": "Couplings are for H = S·A·I, with the state's whole spin S, and include the sign of the isotope's magnetic moment. The isotropic part a is the contact term. The axial part b is half of the dipolar principal value of largest size, so an axial tensor has a + 2b along its axis and a − b across it. At g = 2, 28.0 MHz splits a line by 1 mT. Vzz is the electric field gradient's principal value of largest size, and η is |Vxx − Vyy|/|Vzz|. In the methods other than HSE06, b and Vzz are from the principal values whose axes lie nearest to HSE06's. An atom's spin is the net spin, in electrons, of all the space that is nearer to it than to any other atom, so a vacancy's is shared among its neighbours. The parts by angular momentum are those within its PAW sphere, which misses much of a diffuse orbital and can take in some of a neighbour's. Places are in Å from the defect's middle. They and the axes are in the Cartesian frame of the primitive cell below. A small v is a vacancy.", "notes": ["Another state, with S = 0, was relaxed too, and in HSE06 lies 0.23 eV above this one.", "Spin lies in the d shell of Co. Except in high-spin d⁵ and octahedral d³, the missing orbital term can change its couplings by up to a factor of three, or even their sign."], "structure_in_HSE06": {"in_words": "One Co lies between the sites, with 4 O at 2.00 to 2.04 Å and 2 Hf at 2.48 Å.", "atoms_as_element_x_y_z_spin": ["Co 0.00 0.00 0.00 1.92", "O -0.52 1.74 0.85 0.03", "O 0.53 -1.74 -0.85 0.03", "O 0.01 0.90 -1.83 0.03", "O 0.00 -0.89 1.83 0.03", "Hf -1.82 0.22 1.67 -0.03", "Hf 1.83 -0.22 -1.66 -0.03", "O -2.29 -1.24 0.13 0.02", "O 2.31 1.25 -0.13 0.02", "Hf -1.25 2.41 -1.07 -0.01", "Hf 1.26 -2.41 1.08 -0.01"]}, "spin_on_all_atoms_by_element": {"HSE06": {"Co": 1.92, "Hf": -0.06, "O": 0.14}, "DD-PBE0": {"Co": 1.91, "Hf": -0.05, "O": 0.15}, "r²SCAN": {"Co": 1.87, "Hf": -0.05, "O": 0.17}, "PBEsol": {"Co": 1.81, "Hf": -0.04, "O": 0.24}}, "isotopes": {"⁵⁹Co": {"I": "7/2", "γ/2π_MHz/T": 10.077, "Q_barn": 0.42, "natural_abundance_percent": 100.0, "tests_on_radicals": {"with pure d spin": {"all_electron_a_in_HSE06_MHz": -307, "VASP's_error_percent": {"HSE06": 6, "r²SCAN": 34, "PBEsol": 7}}}}, "¹⁷O": {"I": "5/2", "γ/2π_MHz/T": -5.774, "Q_barn": -0.0256, "natural_abundance_percent": 0.038, "tests_on_radicals": {"with s-like spin": {"all_electron_a_in_HSE06_MHz": -275, "VASP's_error_percent": {"HSE06": 3, "r²SCAN": 15, "PBEsol": 6}}, "with pure p spin": {"all_electron_a_in_HSE06_MHz": -58.8, "VASP's_error_percent": {"HSE06": 5, "r²SCAN": 69, "PBEsol": 19}}, "VASP's_error_in_b_in_HSE06_percent": 2}}, "¹⁷⁷Hf": {"I": "7/2", "γ/2π_MHz/T": 1.728, "Q_barn": 3.37, "natural_abundance_percent": 18.6, "tests_on_radicals": {"with pure d spin": "none", "with s-like spin": {"all_electron_a_in_HSE06_MHz": 511, "VASP's_error_percent": {"HSE06": 10, "r²SCAN": 10, "PBEsol": 12}}, "VASP's_error_in_b_in_HSE06_percent": -7}}}, "about_the_shells": "No symmetry was imposed on the runs. The approximate point group has those of the crystal's operations that keep the nearby atoms within 0.07 Å (0.2 Å in a flexible network, if its bonds match), and the main spins and their couplings within 15%, in HSE06 or on a mesh if one was run. Spins and tensors are averaged over it, since the supercell and its k-point often have less symmetry than the defect. Where they split like nuclei by more than that, the group found is too low. A shell is the nuclei of one element that lie about as far from the defect's middle and whose principal values match within about 5% of the largest, by symmetry or by chance. Its values are their mean, and its place, neighbours and axis are those of one of them. Only the defect's own atoms, those with the most spin and the most strongly coupled are given, and none that lies nearly as close to the defect's image in the next cell. The values are for one frozen structure, whose spin can be gathered on fewer atoms than ESR finds. A real centre that hops or tunnels between like distortions shows their average, and one on another of the host's sites may differ.", "approximate_point_group": "Ci", "shells": [{"nucleus": "⁵⁹Co", "count": 1, "role": "the defect's own and the one with the most spin in HSE06", "place_Å": "0.00 0.00 0.00", "neighbours": "4 O at 2.00 to 2.04 Å and 2 Hf at 2.48 Å", "spin_on_each_atom": {"HSE06": 1.917, "DD-PBE0": 1.907, "r²SCAN": 1.873, "PBEsol": 1.808}, "spin_in_its_sphere_in_HSE06": {"s": 0.011, "p": 0.005, "d": 1.886}, "isotropic_a_MHz": {"HSE06": -114, "DD-PBE0": -107, "r²SCAN": -62.3, "PBEsol": -50.3}, "core's_part_of_a_in_HSE06_MHz": -235, "axial_b_MHz": {"HSE06": 44.9, "DD-PBE0": 45.0, "r²SCAN": 39.0, "PBEsol": 46.4}, "principal_values_in_HSE06_MHz": [-201, -116, -23.9], "quadrupole_coupling_eQVzz/h_MHz": {"HSE06": 157, "DD-PBE0": 156, "r²SCAN": 166, "PBEsol": 143}, "η_in_HSE06": 0.6}, {"nucleus": "¹⁷O", "count": 2, "place_Å": "0.00 -0.89 1.83", "from_the_nearest_atom_with_the_most_spin_Å": 2.04, "neighbours": "1 Co at 2.04 Å and 3 Hf at 2.11 to 2.15 Å", "spin_on_each_atom": {"HSE06": 0.026, "DD-PBE0": 0.027, "r²SCAN": 0.03, "PBEsol": 0.04}, "spin_in_its_sphere_in_HSE06": {"s": 0.004, "p": 0.021}, "isotropic_a_MHz": {"HSE06": -16.7, "DD-PBE0": -16.8, "r²SCAN": -17.7, "PBEsol": -17.1}, "core's_part_of_a_in_HSE06_MHz": 1.66, "axial_b_MHz": {"HSE06": -3.38, "DD-PBE0": -3.46, "r²SCAN": -3.68, "PBEsol": -4.27}, "principal_values_in_HSE06_MHz": [-23.5, -13.3, -13.3], "axis_of_b_in_HSE06": "-0.01 -0.46 0.89", "quadrupole_coupling_eQVzz/h_MHz": {"HSE06": 1.94, "DD-PBE0": 1.93, "r²SCAN": 1.89, "PBEsol": 2.01}, "η_in_HSE06": 0.71}, {"nucleus": "¹⁷O", "count": 2, "place_Å": "0.53 -1.74 -0.85", "from_the_nearest_atom_with_the_most_spin_Å": 2.0, "neighbours": "1 Co at 2.00 Å and 3 Hf at 2.09 to 2.17 Å", "spin_on_each_atom": {"HSE06": 0.03, "DD-PBE0": 0.031, "r²SCAN": 0.036, "PBEsol": 0.047}, "spin_in_its_sphere_in_HSE06": {"s": 0.003, "p": 0.023}, "isotropic_a_MHz": {"HSE06": -13.1, "DD-PBE0": -13.1, "r²SCAN": -14.1, "PBEsol": -12.6}, "core's_part_of_a_in_HSE06_MHz": 1.99, "axial_b_MHz": {"HSE06": -3.06, "DD-PBE0": -3.13, "r²SCAN": -3.4, "PBEsol": -3.78}, "principal_values_in_HSE06_MHz": [-19.2, -10.7, -9.43], "axis_of_b_in_HSE06": "-0.24 0.88 0.41", "quadrupole_coupling_eQVzz/h_MHz": {"HSE06": -1.7, "DD-PBE0": -1.74, "r²SCAN": -1.88, "PBEsol": -2.16}, "η_in_HSE06": 0.73}, {"nucleus": "¹⁷O", "count": 2, "place_Å": "-2.29 -1.24 0.13", "from_the_nearest_atom_with_the_most_spin_Å": 2.61, "neighbours": "4 Hf at 2.17 to 2.27 Å", "spin_on_each_atom": {"HSE06": 0.016, "DD-PBE0": 0.016, "r²SCAN": 0.021, "PBEsol": 0.025}, "spin_in_its_sphere_in_HSE06": {"s": 0.002, "p": 0.013}, "isotropic_a_MHz": {"HSE06": -6.74, "DD-PBE0": -6.84, "r²SCAN": -8.54, "PBEsol": -7.56}, "core's_part_of_a_in_HSE06_MHz": 0.98, "axial_b_MHz": {"HSE06": -1.78, "DD-PBE0": -1.83, "r²SCAN": -2.17, "PBEsol": -2.41}, "principal_values_in_HSE06_MHz": [-10.3, -5.01, -4.9], "axis_of_b_in_HSE06": "0.90 0.42 -0.11", "quadrupole_coupling_eQVzz/h_MHz": {"HSE06": 1.14, "DD-PBE0": 1.13, "r²SCAN": 1.15, "PBEsol": 1.17}, "η_in_HSE06": 0.88}, {"nucleus": "¹⁷⁷Hf", "count": 2, "place_Å": "1.83 -0.22 -1.66", "from_the_nearest_atom_with_the_most_spin_Å": 2.48, "neighbours": "7 O at 2.08 to 2.26 Å and 1 Co at 2.48 Å", "spin_on_each_atom": {"HSE06": -0.026, "DD-PBE0": -0.025, "r²SCAN": -0.023, "PBEsol": -0.023}, "spin_in_its_sphere_in_HSE06": {"p": -0.001, "d": -0.024}, "isotropic_a_MHz": {"HSE06": -6.26, "DD-PBE0": -6.1, "r²SCAN": -5.01, "PBEsol": -5.0}, "axial_b_MHz": {"HSE06": -0.49, "DD-PBE0": -0.48, "r²SCAN": -0.32, "PBEsol": -0.38}, "principal_values_in_HSE06_MHz": [-7.26, -5.91, -5.63], "axis_of_b_in_HSE06": "-0.60 0.27 0.75"}, {"nucleus": "¹⁷⁷Hf", "count": 2, "place_Å": "-3.90 -2.38 1.09", "from_the_nearest_atom_with_the_most_spin_Å": 4.7, "neighbours": "7 O at 2.03 to 2.27 Å", "spin_on_each_atom": {"HSE06": 0.002, "DD-PBE0": 0.002, "r²SCAN": 0.002, "PBEsol": 0.003}, "spin_in_its_sphere_in_HSE06": {"d": 0.001}, "isotropic_a_MHz": {"HSE06": 1.23, "DD-PBE0": 1.3, "r²SCAN": 1.56, "PBEsol": 1.66}, "axial_b_MHz": {"HSE06": 0.16, "DD-PBE0": 0.17, "r²SCAN": 0.2, "PBEsol": 0.26}, "principal_values_in_HSE06_MHz": [1.56, 1.08, 1.06], "axis_of_b_in_HSE06": "0.72 0.59 -0.35"}, {"nucleus": "¹⁷O", "count": 2, "place_Å": "2.83 -1.27 0.07", "from_the_nearest_atom_with_the_most_spin_Å": 3.1, "neighbours": "4 Hf at 2.16 to 2.26 Å", "spin_on_each_atom": {"HSE06": -0.003, "DD-PBE0": -0.003, "r²SCAN": -0.003, "PBEsol": -0.003}, "spin_in_its_sphere_in_HSE06": {"p": -0.001}, "isotropic_a_MHz": {"HSE06": 0.59, "DD-PBE0": 0.59, "r²SCAN": 0.77, "PBEsol": 0.63}, "core's_part_of_a_in_HSE06_MHz": -0.08, "axial_b_MHz": {"HSE06": -0.28, "DD-PBE0": -0.28, "r²SCAN": -0.26, "PBEsol": -0.29}, "principal_values_in_HSE06_MHz": [0.92, 0.82, 0.03], "axis_of_b_in_HSE06": "0.94 -0.30 0.17", "quadrupole_coupling_eQVzz/h_MHz": {"HSE06": -0.59, "DD-PBE0": -0.58, "r²SCAN": -0.56, "PBEsol": -0.5}, "η_in_HSE06": 0.78}, {"nucleus": "¹⁷⁷Hf", "count": 2, "place_Å": "0.80 -0.20 3.70", "from_the_nearest_atom_with_the_most_spin_Å": 3.79, "neighbours": "7 O at 2.04 to 2.24 Å", "spin_on_each_atom": {"HSE06": 0.002, "DD-PBE0": 0.002, "r²SCAN": 0.003, "PBEsol": 0.003}, "spin_in_its_sphere_in_HSE06": {"d": 0.002}, "isotropic_a_MHz": {"HSE06": 0.47, "DD-PBE0": 0.49, "r²SCAN": 0.17, "PBEsol": 0.36}, "axial_b_MHz": {"HSE06": 0.15, "DD-PBE0": 0.16, "r²SCAN": 0.16, "PBEsol": 0.23}, "principal_values_in_HSE06_MHz": [0.77, 0.39, 0.27], "axis_of_b_in_HSE06": "0.34 0.57 0.74"}], "agreement_between_methods": {"about": "Each is against HSE06. The overlap is 1 − Σ|s − s′|/Σ(|s| + |s′|) over all atoms, and is 1 where their spins are the same. The counts and the mean are over the shells above that have a principal value of 5 MHz or more in HSE06, and the mean is of the changes' sizes, in the principal value whose axis lies nearest to that of HSE06's largest. DD-PBE0 has nearly HSE06's share of exact exchange in this host, so their agreement is little test.", "DD-PBE0": {"overlap_of_the_atoms'_spins": 1.0, "shells_with_the_same_sign_of_a": "5 of 5", "same_strongest_shell": true, "mean_change_in_the_largest_principal_value_percent": 2}, "r²SCAN": {"overlap_of_the_atoms'_spins": 0.98, "shells_with_the_same_sign_of_a": "5 of 5", "same_strongest_shell": true, "mean_change_in_the_largest_principal_value_percent": 20}, "PBEsol": {"overlap_of_the_atoms'_spins": 0.95, "shells_with_the_same_sign_of_a": "5 of 5", "same_strongest_shell": true, "mean_change_in_the_largest_principal_value_percent": 17}}, "host_crystal": {"space_group": "P2_1/c", "primitive_cell_Å": ["5.1136 0.0000 -0.0068", "0.0000 5.1816 0.0000", "-0.8647 0.0000 5.2237"], "supercell_matrix": [[-1, 2, -1], [1, 2, 1], [2, -1, -1]], "nearest_image_Å": 12.4}, "run_times": ["a rough start in PBEsol or PBEsol+U, an HSE06 relaxation, and the couplings in HSE06 and then in the three other methods, in VASP (145 atoms): 4,519 s on 16 vCPUs (Intel Xeon).", "a rough start in PBEsol or PBEsol+U and an HSE06 relaxation of the other state, in VASP (145 atoms): 5,275 s on 16 vCPUs (Intel Xeon)."]}